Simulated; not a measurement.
{"formula": "PbSO3", "space_group": "Pnma", "property": "effective masses", "method": {"name": "r²SCAN without spin–orbit coupling or phonons, as the bare bands' conductivity masses, averaged over each edge's carriers at 300 K", "program": "The DFT code and BoltzTraP2 26.3.1"}, "notes": ["A carrier's mass is the harmonic mean over directions.", "The distance to the next band is the least at one k-point, among the states within 0.1 eV of the edge.", "Spin–orbit coupling on its heavy atoms can change the masses markedly.", "Coordinates of k are in the reciprocal axes of the conventional cell.", "The remaining notes are on the crystal's structure and ground state.", "The gap in r²SCAN is typically 20 to 30% too narrow, by our tests.", "With spin–orbit coupling a gap in r²SCAN is usually too narrow, so it needn't be nearer the real one than the gap without."], "caution": "Some of these results are doubtful; see the notes after them.", "structure": {"cell": {"a": 7.925, "b": 5.499, "c": 6.81}, "sites": [["Pb", "4c", 0.1863, 0.25, 0.1377], ["S", "4c", 0.0342, 0.25, 0.6484], ["O", "4c", 0.1889, 0.25, 0.5155], ["O", "8d", 0.0611, 0.0296, 0.7845]], "relaxed_in": "r²SCAN", "starting_structure": "a calculated one from the Materials Project"}, "values": {"electron_mass_mₑ": 1.1, "electron_masses_by_direction_mₑ": {"along b": 0.82, "along c": 1.1, "along a": 1.7}, "electron_density_of_states_mass_mₑ": 3.5, "effective_density_of_conduction_states_at_300_K_per_cm3": 1.6e+20, "conduction_bottom_at": "near k = (0, 0, 0.47)", "distance_to_the_next_conduction_band_eV": 0.0, "hole_mass_mₑ": 4.7, "hole_masses_by_direction_mₑ": {"along c": 4.0, "along a": 4.5, "along b": 6.2}, "hole_density_of_states_mass_mₑ": 7.5, "effective_density_of_valence_states_at_300_K_per_cm3": 5.1e+20, "valence_top_at": "near k = (0, 0, 0.47)", "distance_to_the_next_valence_band_eV": 0.0}, "ground_state": {"method": "r²SCAN", "program": "dft", "energy_above_hull_meV_per_atom": 98, "magnetic_order": "none"}, "notes_on_the_results": {"on_the_method": {"known_error": "We have no test on bands as narrow as its holes', whose masses depend strongly on the functional, and whose real carriers often hop as small polarons."}}, "run_times": {"this_property": ["r²SCAN single point with band energies, 6 runs (20 atoms, 36 k-points): from 9 s (bands at 42 k-points) to 19 s (bands at 248 k-points) on 16 vCPUs (AMD EPYC), summing to 89 s.", "r²SCAN single point with band energies (20 atoms, 36 k-points, bands at 1 k-point): 7 s on 4 vCPUs (AMD EPYC).", "BoltzTraP2, band interpolation and Boltzmann transport (20 atoms, 8 bands, 752 irreducible k-points): 17 s on 4 vCPUs (AMD EPYC).", "Together these used 25 vCPU-minutes."]}}